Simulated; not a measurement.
{"formula": "Ca2PtAu3Ge4", "space_group": "P-4m2", "property": "orbital make-up of the electronic states", "method": {"name": "r²SCAN, with Löwdin's projections of the states", "program": "our DFT code", "known_error": "In our tests on 61 crystals, our DFT code and VASP agreed within 0.05 eV on a centre and 1 point on a share nine times in ten, but another choice of orbitals often changes a share by 10 to 60% of itself, and typically moves a centre by 0.1 eV, or by 0.3 for an early metal's d and 0.7 for a metal's p."}, "notes": ["Our DFT code projects the states on free atoms' orbitals, made orthogonal by Löwdin's method, and our own script averages over energy, so counts and shares are approximate.", "A shell's centre is the mean energy of the middle 80% of its filled states, over all its element's atoms, and its marks are the means around their 10% and 90% points. Its count includes its share of the bonds, so a formally empty shell has one too.", "Energies are from the Fermi level, and states are counted down to −12 eV, or −17 for Ge 4s and Ge 4p. A shell may have gaps between its marks, so its centre is a mean and needn't be a level. Weight in a distant band can pull a mark far out, and the centre too.", "Densities of states are of both spins, and are converged to about 5%, except beside narrow peaks and in dips. Those at the Fermi level are averaged over about 0.1 eV, so beside a steep edge they take in its tail.", "The rest of the states lies in shells that aren't named, such as most elements' outer s, or in no orbital, as between the atoms. Most metals' empty p shells aren't projected on, so their neighbours' counts and shares take in part of that weight.", "The empty d shell of Ca is projected on for the shares, and not for the counts.", "The d shell of Ca is wide enough to take in part of the neighbours' states, so its weight at the Fermi level can be too high.", "These states are calculated without spin–orbit coupling, which would split Au 5d and Pt 5d."], "values": {"filled_shells": {"Pt 5d": {"electrons_per_atom": 9.1, "centre_eV": -3.49, "lower_mark_eV": -5.5, "upper_mark_eV": -1.5}, "Au 5d": {"electrons_per_atom": 9.6, "centre_eV": -5.44, "lower_mark_eV": -6.7, "upper_mark_eV": -3.6}, "Ge 4s": {"electrons_per_atom": 1.6, "centre_eV": -8.76, "lower_mark_eV": -11.1, "upper_mark_eV": -2.3}, "Ge 4p": {"electrons_per_atom": 3.2, "centre_eV": -3.61, "lower_mark_eV": -7.0, "upper_mark_eV": -0.6}}, "states_at_the_fermi_level_per_eV_per_atom": 0.43, "mean_states_per_eV_per_atom_in_ranges_from_the_fermi_level": {"−1.5 to 0 eV": 0.45, "−0.3 to 0 eV": 0.45, "0 to 0.3 eV": 0.39, "0 to 1.5 eV": 0.32}, "shares_at_the_fermi_level_percent": {"Ge 4p": 46, "Ca 3d": 16, "Pt 5d": 11, "Au 5d": 9, "Ge 4s": 7, "the rest": 12}, "states_at_the_fermi_level_per_eV_per_atom_of_its_element": {"Ca 3d": 0.34, "Pt 5d": 0.47, "Au 5d": 0.13, "Ge 4s": 0.077, "Ge 4p": 0.49}}, "structure": {"cell": {"a": 4.376, "c": 10.544}, "sites": [["Ca", "2g", 0, 0.5, 0.2408], ["Pt", "1a", 0, 0, 0], ["Au", "1b", 0.5, 0.5, 0], ["Au", "2g", 0, 0.5, 0.6388], ["Ge", "1c", 0.5, 0.5, 0.5], ["Ge", "1d", 0, 0, 0.5], ["Ge", "2g", 0, 0.5, 0.8746]], "relaxed_in": "r²SCAN", "starting_structure": "a calculated one from the Alexandria database"}, "ground_state": {"method": "r²SCAN", "program": "our DFT code", "energy_above_hull_meV_per_atom": 69, "magnetic_order": "none"}, "notes_on_the_results": {"notes": ["Within 1.5 eV of the Fermi level the density of states, per eV and atom and averaged over about 0.1 eV, is highest (0.51) at the lower end of that range. Within 1.5 eV of the Fermi level it is lowest (0.24) at +1.35 eV."]}, "run_times": {"this_property": ["Our DFT code, r²SCAN single point with density of states, 2 runs (10 atoms, 256 k-points, 1,575-point k-mesh for the density of states): 30 to 35 s each on 16 vCPUs (AMD EPYC).", "Of these, the runs added for the analysis of the shells (methods run: r²SCAN) used 9.3 vCPU-minutes.", "Of these, the runs added for the analysis of the Fermi level (methods run: r²SCAN) used 8.0 vCPU-minutes.", "A calculation may also rest on runs that weren't added for it."]}}